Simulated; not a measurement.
{"material": "amorphous Ge₂₀As₈Te₇₂", "family": "selector and phase-change alloys", "design": {"base": "Te", "second": "Ge", "second_percent": 20, "third": "As", "third_percent": 8, "fourth": null, "fourth_percent": 0}, "nominal_atomic_percent": {"As": 8.0, "Ge": 20.0, "Te": 72.0}, "method": "One cell of this glass, which learned potentials quenched from the melt and DFT then relaxed. One cell's values scatter about the glass's. The melts were cooled under a load, which was chosen to bring six trial glasses near their measured densities. So fast a quench leaves more disorder than a real glass has, and the composition may really crystallise or unmix. VASP then calculated the cells in r²SCAN+rVV10 at one k-point, without spin. A cell counts as relaxed if no force is over 0.15 eV/Å. A learned potential proposes how the ions follow a strain or a field, and directions in which it slides are pinned. That can leave one cell's modulus a fifth too high. The moduli are Voigt's averages, an upper bound. Neighbours are counted within 0.4 Å of the sum of their covalent radii but not across four-membered rings, and their means are over the atoms. The mean bond length averages each kind of bond's median. The formation energy is from the elements' crystals and molecules, whose runs had their own cutoff and k-meshes, with no correction. The electrons' responses are plain r²SCAN's. The spectrum is of independent electrons on a finer mesh, with the empty bands raised by HSE06's shift. Tauc's line is fitted where α is 100,000 to 400,000 per cm. The index is at 1550 nm, from that spectrum alone. The index leaves out the defects' absorption, below the Tauc gap or under 0.25 eV in r²SCAN. A nearly gapless cell's index can be a fifth from the others'.", "check_against_measurements": {"summary": "Against measurements on chalcogenide films and glasses, this method's mean error, and its root-mean-square error in a change, were: density 3% low and 4% (32 cases, and 1 with no value); Young's modulus 14% low and 20% (32 cases); index 7% high and 11% (18 cases); dielectric constant κ 4% high and 24% (8 cases, and 2 with no value); Tauc gap 22% low and 29% (27 cases). Over amorphous materials of all sorts, they were 1% high and 2% for 50 bond lengths, and 1% high and 13% for 53 coordination numbers. Between like materials the Tauc gap did no better than predicting no change. There were too few cases to judge dielectric constant κ. No formation energy or thermal conductivity was compared.", "properties": {"density": {"bar": "met", "least_change_taken_as_resolved": "10%"}, "Young's modulus": {"bar": "missed, with an error in a change of 20%, against a bar of 13% and 44% for predicting no change", "least_change_taken_as_resolved": "22%"}, "refractive index": {"bar": "missed, with an error in a change of 11%, against a bar of 3.5% and 22% for predicting no change", "least_change_taken_as_resolved": "13%"}, "mean bond length": {"bar": "missed, with an error in a change of 2.7% among films, against a bar of 2% and 22% for predicting no change", "least_change_taken_as_resolved": "4%"}, "mean coordination number": {"bar": "missed, with an error in a change of 13% (15% among films), against a bar of 10% and 69% for predicting no change", "least_change_taken_as_resolved": "17%"}}, "failed": {"Tauc gap, between like materials": "an error in a change of 29%, against a bar of 9% and 24% for predicting no change"}}, "atoms_in_the_cell": {"As": 8, "Ge": 20, "Te": 72}, "density_g_per_cm3": 5.45, "youngs_modulus_gpa": 19.288, "mean_coordination": 2.56, "mean_bond_length_angstrom": 2.687, "formation_energy_ev_per_atom": 0.078, "bulk_modulus_gpa": 16.815, "shear_modulus_gpa": 7.368, "failures": [], "structure_from_the_learned_potential": {"cubic_cell_side_angstrom": 15.013, "positions_angstrom": {"As": [[0.214, 9.136, 3.323], [13.502, 7.344, 14.388], [12.465, 10.687, 3.6], [2.395, 8.009, 3.098], [10.17, 9.615, 8.344], [6.614, 0.446, 10.757], [12.539, 2.53, 13.798], [4.419, 11.316, 3.611]], "Ge": [[13.183, 4.45, 9.177], [14.342, 1.064, 8.472], [4.88, 4.909, 3.227], [14.055, 3.574, 5.122], [6.448, 2.061, 0.453], [7.165, 8.685, 8.386], [6.212, 7.866, 1.611], [6.616, 8.47, 14.159], [5.689, 0.545, 4.995], [3.974, 0.333, 3.165], [10.274, 1.527, 1.786], [8.929, 0.512, 13.499], [8.562, 5.359, 4.216], [2.089, 12.153, 3.932], [0.72, 4.429, 9.38], [10.689, 2.809, 6.262], [9.654, 9.982, 5.949], [9.702, 8.664, 2.381], [13.424, 10.13, 10.134], [14.724, 5.634, 2.232]], "Te": [[5.312, 2.691, 6.494], [7.993, 4.446, 7.131], [13.836, 13.507, 13.876], [3.708, 9.752, 1.544], [8.696, 6.447, 1.464], [7.104, 9.941, 5.659], [12.409, 5.614, 0.992], [0.061, 3.262, 13.637], [8.526, 0.564, 7.28], [0.89, 7.214, 0.478], [7.322, 6.816, 10.606], [0.864, 0.56, 10.559], [4.559, 8.217, 12.638], [2.885, 14.059, 12.757], [14.274, 12.573, 9.702], [8.563, 6.996, 13.163], [5.773, 7.124, 4.468], [9.368, 11.167, 11.632], [6.935, 3.364, 3.043], [14.521, 5.718, 12.384], [7.582, 14.105, 1.457], [3.674, 1.885, 1.12], [3.555, 11.035, 12.85], [12.085, 2.081, 9.253], [3.402, 8.738, 5.411], [6.701, 3.083, 10.68], [9.279, 2.88, 14.563], [0.883, 10.241, 13.3], [10.781, 3.872, 3.679], [12.696, 8.926, 7.942], [12.061, 5.177, 6.907], [3.291, 7.847, 9.232], [0.741, 3.318, 2.804], [13.601, 12.92, 2.798], [11.593, 9.958, 1.166], [12.009, 10.069, 12.286], [8.207, 0.095, 4.426], [2.762, 14.51, 8.813], [4.324, 5.791, 0.809], [7.506, 10.885, 14.548], [0.556, 8.848, 10.908], [1.11, 14.97, 14.656], [10.294, 12.127, 9.167], [7.658, 10.353, 2.403], [7.404, 13.068, 7.745], [4.933, 13.454, 6.401], [0.815, 2.798, 7.141], [12.705, 1.172, 5.013], [14.711, 6.775, 4.565], [5.417, 6.559, 7.836], [0.826, 10.482, 5.604], [1.829, 14.695, 4.523], [5.758, 4.325, 13.688], [1.91, 11.844, 9.123], [10.158, 13.956, 0.138], [13.592, 14.187, 6.851], [9.242, 0.417, 10.907], [0.823, 11.671, 1.668], [5.382, 10.611, 9.194], [12.919, 1.632, 1.168], [12.682, 0.314, 12.214], [3.288, 3.276, 12.846], [3.154, 3.599, 4.749], [11.951, 5.705, 11.114], [6.345, 14.963, 13.419], [10.607, 12.131, 4.797], [1.001, 6.751, 8.068], [6.348, 11.949, 11.425], [9.602, 6.07, 8.811], [4.011, 3.382, 10.118], [4.585, 13.249, 1.764], [10.664, 7.913, 4.701]]}}, "structure_relaxed_by_dft": {"cubic_cell_side_angstrom": 15.073, "positions_angstrom": {"As": [[0.234, 9.183, 3.445], [13.52, 7.44, 14.376], [12.428, 10.427, 3.791], [2.528, 8.099, 3.683], [10.504, 9.432, 8.689], [7.24, 0.521, 10.608], [12.744, 2.548, 13.85], [4.495, 11.681, 4.118]], "Ge": [[13.16, 4.652, 9.131], [14.587, 1.217, 8.502], [4.573, 4.84, 2.643], [14.011, 3.751, 5.063], [6.427, 2.043, 0.289], [6.573, 8.48, 8.657], [6.06, 8.336, 1.849], [6.502, 8.91, 14.441], [5.84, 0.478, 4.801], [3.988, 0.418, 3.099], [10.529, 1.321, 1.93], [9.103, 0.412, 13.624], [8.236, 5.134, 3.959], [2.112, 12.412, 4.102], [0.604, 4.658, 9.302], [10.881, 2.437, 5.92], [9.72, 9.773, 6.352], [9.578, 8.613, 2.634], [13.713, 10.142, 10.002], [14.703, 5.804, 2.263]], "Te": [[5.504, 2.636, 6.403], [7.823, 4.161, 6.513], [13.822, 13.535, 14.358], [3.644, 9.616, 1.811], [8.683, 6.542, 1.291], [7.119, 9.636, 6.359], [12.479, 5.631, 0.894], [0.139, 3.451, 13.586], [9.135, 0.833, 7.304], [0.677, 7.724, 0.696], [7.99, 7.585, 10.653], [1.249, 0.727, 10.411], [4.584, 7.989, 12.971], [2.775, 13.92, 13.004], [14.499, 12.695, 9.762], [8.917, 7.978, 13.948], [5.551, 6.886, 4.059], [8.278, 11.594, 11.924], [6.669, 3.24, 2.836], [14.647, 5.899, 12.407], [7.662, 13.755, 1.439], [3.647, 1.798, 0.942], [3.149, 11.231, 13.496], [12.468, 2.183, 9.636], [3.127, 9.295, 5.979], [7.068, 3.127, 10.334], [9.412, 2.695, 14.908], [0.478, 10.365, 13.228], [10.606, 3.686, 3.534], [12.929, 9.043, 7.761], [11.871, 4.873, 6.82], [3.305, 6.894, 9.647], [0.719, 3.384, 2.656], [13.609, 12.716, 3.139], [11.433, 9.954, 1.386], [11.937, 10.264, 11.824], [8.302, 0.024, 3.941], [2.985, 14.54, 8.615], [4.21, 6.019, 0.112], [6.502, 11.531, 14.147], [0.802, 8.944, 10.848], [1.121, 14.951, 14.981], [10.556, 12.004, 9.651], [7.577, 10.25, 2.931], [8.765, 13.162, 7.647], [5.22, 13.345, 6.149], [0.767, 3.025, 7.051], [12.987, 1.064, 4.994], [14.37, 6.768, 4.656], [5.298, 6.293, 7.868], [0.739, 10.772, 5.763], [1.76, 14.992, 4.402], [5.681, 4.177, 13.622], [2.065, 11.935, 9.173], [10.162, 13.687, 0.11], [13.723, 14.223, 7.13], [9.83, 0.442, 11.146], [0.809, 11.624, 1.91], [4.75, 9.947, 9.904], [13.163, 1.678, 1.174], [13.016, 0.225, 12.437], [3.414, 3.124, 12.324], [2.812, 3.953, 4.411], [11.826, 6.103, 10.86], [6.521, 0.076, 13.148], [10.583, 11.933, 5.112], [1.085, 6.91, 7.964], [6.365, 12.23, 10.009], [9.694, 6.231, 8.887], [4.427, 2.859, 9.673], [4.554, 13.232, 1.943], [10.54, 7.742, 4.894]]}}, "run_times": ["melt and quench on a learned NEP in LAMMPS, and an anneal on PET-MAD-S 1.6, 6 runs (100 atoms): 1,148 to 1,302 s each on 4 vCPUs (AMD EPYC).", "r²SCAN+rVV10 relaxation in VASP, 6 runs (100 atoms): 1,125 to 2,922 s each on 16 vCPUs (AMD EPYC).", "r²SCAN response to a field in VASP, 2 runs (100 atoms): 3,012 to 3,519 s each on 16 vCPUs (AMD EPYC).", "r²SCAN+rVV10 force constants in VASP, 2 runs (100 atoms): 715 to 961 s each on 16 vCPUs (AMD EPYC, Intel Xeon).", "r²SCAN+rVV10 elastic constants in VASP, 6 runs (100 atoms): 758 to 1,836 s each on 16 vCPUs (AMD EPYC, Intel Xeon).", "HSE06 levels in VASP, 4 runs (100 atoms): 211 to 275 s each on 16 vCPUs (AMD EPYC, Intel Xeon).", "r²SCAN optical spectrum in VASP, 4 runs (100 atoms): 496 to 725 s each on 16 vCPUs (AMD EPYC, Intel Xeon).", "r²SCAN response to a field in VASP, with no result, 2 runs: 91 to 10,050 s each on 16 vCPUs (AMD EPYC, Intel Xeon)."]}